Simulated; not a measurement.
{"material": "amorphous SiO₂/largely crystalline HfO₂ with an oxide layer of 50% Ge and 50% Ra", "family": "dipole layers between amorphous silica and largely crystalline hafnia", "design": {"dopant": "Ra", "codopant": "Ge", "share": 50}, "added_cations_1e14_per_cm2": {"Ge": 3.63, "Ra": 3.63}, "method": "Learned potentials made this structure. NEP89 quenched the two films, and PET-MAD relaxed them, and then, with every mass set to 25 u, melted the middle of the stack at 5000 K, held it at 3200 K for 4.5 ps, cooled it to 1400 K in 9 ps and then to 100 K, and relaxed it. r²SCAN at 500 eV (PAW, Γ point, dipole correction) then relaxed it for up to 12 steps, towards 0.12 eV/Å. Atoms tagged 0 stayed where the potentials put them, and those tagged 2 moved as one body. The undoped stacks' and crystalline oxides' values were calculated beforehand in the DFT code, with the same PAW files. A threshold shift is the vacuum step of a blank, which is the same stack with a layer of HfO₂, less this stack's.", "check_against_measurements": "This method missed its check: for six elements, differences between mean shifts were 0.32 V off, where 0.25 was allowed and predicting no change gives 0.44. That supports a large change's direction, and not its size. The other quantities are unchecked. No measured shift was compared for Ge. No measured shift was compared for Ra.", "limits": "There is no silicon channel, gate metal or fixed charge, and the layer was put at the interface by hand. The potentials have no explicit long-range electrostatics. PET-MAD's energies favour large dipoles more than r²SCAN's do, so it probably exaggerates differences between layers. The slab's free faces can set its gap. The melt's height is fixed by an assumed volume for each oxide, which the added thickness mostly repeats.", "note": "This is one small glass. Its step scatters from glass to glass by 0.6 to 1.2 V, depending on the layer, so only the mean of many is a prediction. A state's shares are as the DFT code divides it among the atoms, and another division would give other shares.", "zero_of_the_shifts": "The blank only adds HfO₂ to HfO₂, which should shift nothing, yet its vacuum step lies 0.26 ± 0.05 V from that of the stack with no layer, for an unknown cause. So the zero of these shifts is unsure by about that much, and those from the blank were mostly more negative than the measured ones.", "threshold_shift_of_all_cells_V": {"mean": -0.895, "standard_error": 0.082, "cells": 118, "mean_from_the_stack_with_no_layer": -0.644}, "r2SCAN": {"vacuum_step_hafnia_less_silica_eV": -1.041, "slab_gap_eV": 3.417, "highest_filled_state_shares": {"Si": 0.0, "O": 0.95, "Hf": 0.05, "Ge": 0.0, "Ra": 0.0}, "lowest_empty_state_shares": {"Si": 0.04, "O": 0.6, "Hf": 0.03, "Ge": 0.29, "Ra": 0.04}, "threshold_shift_V": -1.041, "largest_force_left_eV_per_angstrom": 1.624, "dopants": {"Ge": {"effective_coordination_number": 3.69, "oxygen_bond_angstrom": 1.763, "share_of_its_oxygens_on_Si": 0.31, "share_of_its_oxygens_on_Hf": 0.46}, "Ra": {"effective_coordination_number": 5.02, "oxygen_bond_angstrom": 2.776, "share_of_its_oxygens_on_Si": 0.48, "share_of_its_oxygens_on_Hf": 0.48}}, "Si_O_Si_bridges": 45, "oxygens_on_one_Si": 7, "O_O_bonds": 0}, "structure_from_the_learned_potentials": {"cell_angstrom": [10.5, 10.5, 30.0], "elements": "Si Si Si O O Si O Si O O O O O Si O Si O Si O O O Si O O Si O O O O O Si Si Si O Si Si O Si O O O O Si O Si O O O O O Si Si O O O Si Si O O O Si O O Si O O O O O O O O Hf O O O Hf O O O O O O O O O O O Hf Hf O O O O Hf O Hf Hf Hf Hf Hf O O O O Hf O Hf O Hf Hf O O O O Hf O O Hf O Hf Hf Hf O O Hf Hf O Hf Hf O O O O Hf O O O O O O O O O O O Ge O O Ra O O O Ge O O Ra Ra O Ge O O Ge Ra", "tags": "10000010011110101010001000001111110011000001101000111111111011110110100012221221221222211111122111212121121212221121112221122111221221211122122111111111111111111111", "positions_angstrom": [[3.986, 8.556, 14.141], [4.351, 6.326, 9.017], [2.448, 8.462, 8.168], [2.838, 4.144, 6.328], [7.627, 9.33, 5.47], [5.653, 1.527, 7.917], [4.88, 0.957, 9.205], [7.677, 0.293, 6.164], [6.146, 0.677, 6.598], [3.675, 4.722, 12.902], [8.437, 4.273, 14.007], [4.148, 6.044, 10.626], [1.88, 9.719, 16.212], [7.079, 5.138, 6.27], [2.193, 0.715, 13.266], [1.261, 4.443, 6.578], [2.228, 4.344, 10.434], [0.442, 7.311, 6.518], [2.983, 0.257, 10.876], [1.574, 8.473, 6.784], [0.241, 3.421, 5.776], [9.214, 2.897, 6.093], [8.295, 3.157, 11.622], [8.537, 1.519, 5.434], [8.112, 7.9, 6.1], [5.745, 7.101, 8.858], [7.882, 7.853, 7.721], [10.353, 6.924, 7.969], [8.755, 9.496, 12.163], [9.856, 1.253, 12.418], [10.46, 7.7, 9.406], [9.98, 9.01, 11.238], [4.607, 3.334, 12.919], [10.249, 7.35, 11.045], [7.291, 6.694, 8.71], [4.309, 4.074, 7.006], [2.855, 10.078, 18.901], [3.114, 1.084, 14.529], [3.362, 9.729, 8.516], [4.557, 2.524, 7.319], [8.149, 4.062, 5.709], [8.451, 0.153, 7.582], [8.473, 1.536, 8.451], [9.708, 9.159, 9.624], [3.3, 0.665, 9.372], [7.405, 5.312, 7.862], [1.524, 8.171, 9.447], [3.285, 7.091, 8.082], [7.002, 2.208, 8.52], [9.685, 7.836, 5.666], [2.318, 10.055, 12.156], [7.715, 3.13, 13.163], [7.979, 6.6, 10.112], [3.26, 8.855, 12.705], [4.146, 2.258, 14.017], [8.82, 0.194, 13.415], [9.478, 2.145, 11.125], [8.922, 1.197, 9.945], [9.006, 5.48, 17.088], [4.376, 4.826, 8.441], [3.574, 4.64, 11.235], [4.42, 3.2, 11.279], [0.187, 2.933, 10.393], [1.42, 3.355, 9.435], [0.984, 4.418, 8.197], [2.292, 1.972, 9.018], [0.848, 9.567, 11.828], [9.368, 2.627, 7.691], [8.659, 8.813, 16.987], [7.318, 6.586, 5.536], [1.026, 5.926, 5.94], [5.529, 4.662, 6.081], [1.531, 9.969, 20.504], [3.909, 6.519, 22.744], [6.396, 1.273, 24.503], [3.909, 10.018, 22.746], [9.315, 1.382, 19.172], [6.438, 6.519, 22.546], [1.191, 6.515, 22.567], [2.713, 7.158, 18.062], [6.395, 4.77, 24.5], [3.596, 1.265, 24.564], [2.678, 8.138, 20.566], [8.836, 8.267, 24.566], [1.15, 4.766, 24.523], [6.396, 8.276, 24.496], [9.165, 3.012, 22.752], [5.291, 6.654, 18.773], [6.74, 10.209, 20.492], [1.423, 6.443, 20.455], [5.319, 4.767, 20.955], [0.052, 1.255, 20.829], [2.462, 4.779, 20.038], [6.438, 10.026, 22.542], [2.448, 6.516, 24.147], [0.028, 4.82, 20.974], [1.472, 3.03, 20.424], [9.265, 4.804, 19.118], [10.283, 1.264, 23.046], [4.161, 8.352, 19.103], [7.689, 10.017, 24.131], [7.843, 9.603, 14.396], [1.192, 10.017, 22.566], [0.405, 10.002, 18.822], [10.219, 1.31, 17.302], [2.447, 3.015, 24.146], [8.395, 9.904, 19.41], [10.28, 4.764, 23.049], [0.026, 3.23, 19.039], [7.688, 6.517, 24.133], [2.447, 10.016, 24.147], [9.165, 10.015, 22.75], [0.056, 8.323, 20.844], [2.36, 2.338, 18.581], [6.44, 3.015, 22.544], [4.092, 1.301, 19.251], [5.446, 10.098, 18.97], [8.027, 7.138, 19.323], [7.688, 3.013, 24.132], [3.596, 8.266, 24.563], [5.027, 4.769, 23.027], [6.585, 3.114, 20.309], [6.44, 6.396, 20.412], [1.193, 3.01, 22.564], [3.911, 3.018, 22.748], [9.606, 8.32, 18.799], [1.654, 0.714, 17.401], [7.78, 1.449, 20.64], [5.026, 8.27, 23.025], [5.028, 1.268, 23.026], [0.107, 6.442, 18.974], [1.152, 8.268, 24.524], [8.834, 4.763, 24.564], [2.137, 1.773, 15.621], [10.281, 8.266, 23.049], [8.077, 3.019, 18.718], [5.327, 1.264, 20.932], [7.777, 4.818, 20.462], [1.152, 1.268, 24.524], [8.838, 1.263, 24.565], [2.629, 1.289, 20.802], [9.166, 6.516, 22.754], [3.595, 4.768, 24.562], [5.189, 2.95, 18.9], [10.092, 10.363, 14.532], [4.058, 1.046, 17.144], [2.36, 8.112, 16.604], [2.992, 7.572, 15.042], [4.067, 10.201, 14.765], [6.608, 7.157, 16.464], [0.5, 7.756, 16.775], [6.161, 3.618, 13.177], [0.981, 5.093, 15.831], [5.259, 10.336, 16.566], [7.84, 1.571, 13.735], [4.349, 8.715, 17.03], [10.188, 2.872, 15.3], [7.469, 6.714, 12.521], [5.414, 7.868, 14.086], [10.27, 6.273, 16.116], [5.544, 8.298, 20.853], [9.384, 7.257, 14.833], [9.227, 9.019, 15.352], [3.276, 4.506, 17.372]]}, "structure_after_r2SCAN": {"cell_angstrom": [10.5, 10.5, 30.0], "elements": "Si Si Si O O Si O Si O O O O O Si O Si O Si O O O Si O O Si O O O O O Si Si Si O Si Si O Si O O O O Si O Si O O O O O Si Si O O O Si Si O O O Si O O Si O O O O O O O O Hf O O O Hf O O O O O O O O O O O Hf Hf O O O O Hf O Hf Hf Hf Hf Hf O O O O Hf O Hf O Hf Hf O O O O Hf O O Hf O Hf Hf Hf O O Hf Hf O Hf Hf O O O O Hf O O O O O O O O O O O Ge O O Ra O O O Ge O O Ra Ra O Ge O O Ge Ra", "tags": "10000010011110101010001000001111110011000001101000111111111011110110100012221221221222211111122111212121121212221121112221122111221221211122122111111111111111111111", "positions_angstrom": [[4.663, 8.462, 13.795], [4.351, 6.326, 9.017], [2.448, 8.462, 8.168], [2.838, 4.144, 6.328], [7.627, 9.33, 5.47], [5.653, 1.527, 7.917], [4.879, 0.96, 9.21], [7.677, 0.293, 6.164], [6.146, 0.677, 6.598], [3.774, 4.424, 12.792], [8.841, 4.132, 14.215], [4.057, 6.105, 10.612], [3.156, 10.101, 16.052], [7.079, 5.138, 6.27], [2.6, 0.45, 13.454], [1.261, 4.443, 6.578], [2.432, 4.094, 10.414], [0.442, 7.311, 6.518], [2.983, 0.305, 10.886], [1.574, 8.473, 6.784], [0.241, 3.421, 5.776], [9.214, 2.897, 6.093], [8.475, 3.298, 11.726], [8.537, 1.519, 5.434], [8.112, 7.9, 6.1], [5.745, 7.101, 8.858], [7.882, 7.853, 7.721], [10.353, 6.924, 7.969], [8.994, 9.485, 12.422], [10.036, 1.338, 12.355], [10.346, 7.67, 9.454], [10.175, 8.973, 11.4], [5.055, 3.344, 12.64], [10.375, 7.328, 11.163], [7.291, 6.694, 8.71], [4.309, 4.074, 7.006], [4.217, 10.572, 18.56], [3.908, 0.966, 14.272], [3.362, 9.729, 8.516], [4.557, 2.524, 7.319], [8.149, 4.062, 5.709], [8.451, 0.153, 7.582], [8.473, 1.536, 8.451], [9.723, 9.179, 9.837], [3.3, 0.648, 9.356], [7.405, 5.312, 7.862], [1.446, 8.191, 9.402], [3.285, 7.091, 8.082], [7.002, 2.208, 8.52], [9.685, 7.836, 5.666], [2.578, 9.952, 12.178], [7.961, 3.176, 13.302], [8.28, 6.699, 9.935], [3.662, 8.79, 12.537], [4.78, 1.841, 13.187], [9.056, 0.351, 13.405], [9.541, 2.234, 11.091], [8.898, 1.273, 9.976], [9.984, 6.013, 17.175], [4.376, 4.826, 8.441], [3.757, 4.598, 11.128], [5.03, 3.522, 10.999], [0.226, 3.007, 10.34], [1.477, 3.313, 9.373], [0.984, 4.418, 8.197], [2.263, 1.899, 8.939], [1.073, 9.456, 12.008], [9.368, 2.627, 7.691], [9.454, 9.044, 17.118], [7.318, 6.586, 5.536], [1.026, 5.926, 5.94], [5.529, 4.662, 6.081], [2.904, 10.42, 20.31], [5.245, 7.044, 22.583], [7.732, 1.797, 24.342], [5.245, 10.543, 22.585], [10.572, 1.957, 19.047], [7.774, 7.044, 22.385], [2.527, 7.04, 22.406], [3.918, 7.711, 17.823], [7.731, 5.295, 24.34], [4.933, 1.79, 24.403], [4.03, 8.648, 20.305], [10.172, 8.792, 24.406], [2.487, 5.29, 24.362], [7.732, 8.8, 24.335], [10.501, 3.537, 22.591], [6.558, 7.094, 18.653], [8.047, 10.719, 20.337], [2.724, 6.962, 20.299], [6.598, 5.254, 20.801], [1.396, 1.769, 20.646], [3.716, 5.254, 19.829], [7.774, 10.551, 22.381], [3.784, 7.041, 23.986], [1.334, 5.359, 20.83], [2.809, 3.475, 20.289], [10.568, 5.298, 19.093], [11.619, 1.788, 22.886], [5.537, 8.86, 18.819], [9.025, 10.542, 23.97], [8.023, 9.83, 14.741], [2.528, 10.542, 22.405], [1.747, 10.375, 18.63], [11.414, 1.786, 17.124], [3.783, 3.539, 23.986], [9.742, 10.485, 19.288], [11.616, 5.288, 22.888], [1.361, 3.734, 18.9], [9.025, 7.041, 23.973], [3.784, 10.541, 23.986], [10.501, 10.54, 22.589], [1.418, 8.828, 20.696], [3.697, 2.698, 18.23], [7.776, 3.54, 22.383], [5.486, 1.75, 18.941], [6.762, 10.577, 18.823], [9.389, 7.722, 19.567], [9.024, 3.538, 23.972], [4.932, 8.791, 24.402], [6.363, 5.293, 22.866], [7.825, 3.63, 20.139], [7.712, 6.917, 20.312], [2.529, 3.535, 22.404], [5.247, 3.542, 22.587], [10.799, 8.802, 18.725], [2.782, 1.153, 17.254], [9.064, 1.986, 20.506], [6.362, 8.795, 22.864], [6.364, 1.793, 22.866], [1.404, 6.944, 18.81], [2.488, 8.792, 24.363], [10.171, 5.288, 24.404], [3.379, 2.012, 15.394], [11.617, 8.791, 22.888], [9.362, 3.563, 18.612], [6.614, 1.794, 20.701], [9.038, 5.313, 20.354], [2.488, 1.793, 24.363], [10.174, 1.788, 24.404], [3.985, 1.766, 20.513], [10.502, 7.04, 22.594], [4.931, 5.292, 24.401], [6.464, 3.452, 18.619], [10.283, 10.613, 14.536], [6.058, 1.383, 16.475], [3.155, 8.423, 16.431], [3.809, 7.703, 14.964], [5.028, 10.13, 14.366], [7.532, 6.672, 16.309], [1.379, 8.185, 16.541], [6.452, 3.861, 13.283], [1.66, 5.475, 15.472], [6.339, 10.367, 15.785], [7.929, 1.56, 13.632], [6.116, 8.941, 16.742], [11.262, 3.037, 14.758], [8.091, 6.45, 12.463], [6.022, 7.703, 13.556], [11.071, 6.672, 15.97], [6.811, 8.82, 20.678], [9.907, 7.573, 14.837], [9.62, 9.259, 15.46], [4.172, 4.982, 17.194]]}, "run_times": ["melt and quench of 2 cells with the learned potential PET-MAD, 64 runs (164 atoms): 2,034 to 4,594 s each on 4 vCPUs (AMD EPYC, Intel Xeon).", "r²SCAN relaxation, 128 runs (164 atoms): 271 to 3,019 s each on 16 vCPUs (AMD EPYC, Intel Xeon).", "HSE06 single point, 4 runs (164 atoms): 438 to 837 s each on 16 vCPUs (AMD EPYC, Intel Xeon)."]}